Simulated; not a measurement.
{"formula": "Zr5Sn3O", "space_group": "P6_3/mcm", "property": "Bader charges", "method": {"name": "r²SCAN, with Bader's analysis of the density", "program": "our DFT code", "known_error": "In our tests on over 100 crystals, our DFT code's and VASP's mean charges of an element differed by 0.01 e in the median, and by about 0.3 e at most, in perchlorates, where our DFT code's match a calculation with all the electrons."}, "notes": ["Sites are numbered by element in the order of the structure's list, and are given only where an element's atoms differ by 0.05 e or more.", "A Bader charge is not an oxidation state: in a salt it's usually smaller, and in an alloy it also counts how the atoms share the space.", "Our own script averages the atoms' charges, and gives any maximum of the density on a bond between two like atoms of a non-metal or metalloid to those atoms.", "Electrons between the atoms, as in an electride, count as an atom's unless the density has a maximum there.", "The values leave out spin–orbit coupling."], "values": {"mean_charges_e": {"Zr": 1.25, "Sn": -1.6, "O": -1.46}, "charges_of_unlike_sites_e": {"Zr1": 1.05, "Zr2": 1.38}, "mean_basin_volumes_Å3": {"Zr": 16.1, "Sn": 28.4, "O": 11.9}}, "structure": {"cell": {"a": 8.449, "c": 5.752}, "sites": [["Zr", "4d", "1/3", "2/3", 0], ["Zr", "6g", 0.2302, 0, 0.25], ["Sn", "6g", 0.5976, 0, 0.25], ["O", "2b", 0, 0, 0]], "relaxed_in": "r²SCAN", "starting_structure": "a calculated one from the Materials Project"}, "ground_state": {"method": "r²SCAN", "program": "our DFT code", "energy_above_hull_meV_per_atom": 13, "magnetic_order": "none"}, "run_times": {"this_property": ["Our DFT code, r²SCAN single point with Bader charges (18 atoms, 324 k-points): 14 s on 16 vCPUs (AMD EPYC)."]}}